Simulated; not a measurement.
{"formula": "RbI", "space_group": "Fm-3m", "property": "the elastic constants, and the bulk, shear and Young's moduli", "method": {"name": "small strains, starting from the crystal as relaxed in vdW-DF3-opt2", "program": "VASP 6.6.1", "run_in": "vdW-DF3-opt2", "as_run": ["VASP strained the relaxed crystal, in vdW-DF3-opt2."], "in_general": "The cell is strained slightly along each independent direction, its atoms are relaxed, and the elastic constants are read from the stresses, in the ground state's own method and magnetic order. The moduli are Hill's means for a dense polycrystal at 0 K. They say how a perfect crystal gives at first, and nothing of when it yields or breaks. Our DFT code, VASP or ABINIT gives the forces and stresses, and our own scripts fit the constants to them. Outside our DFT code they also relax the atoms, and they correct VASP's stress for its cutoff."}, "notes": ["VASP strained the relaxed crystal, in vdW-DF3-opt2."], "caution": "Some of these results are doubtful; see the notes after them.", "values": {"bulk_modulus_in_GPa": 12, "shear_modulus_in_GPa": 6, "Young's_modulus_in_GPa": 15}, "structure": {"cell": {"a": 7.277}, "sites": [["Rb", "4a", 0, 0, 0], ["I", "4b", 0.5, 0.5, 0.5]], "relaxed_in": "vdW-DF3-opt2", "starting_structure": "a measured one from the Crystallography Open Database"}, "notes_on_the_results": {"notes": ["Elastic constants in GPa (atoms relaxed under strains of about 1%): C₁₁ = 33.1, C₁₂ = 2.1, C₄₄ = 2.6.", "A polycrystal, by Hill's mean: bulk modulus 12.4 GPa, shear modulus 5.9 GPa, Young's modulus 15.2 GPa, Poisson's ratio 0.30. The crystal is so anisotropic that the mean is only a rough guide, since Reuss's and Voigt's bounds put the shear modulus between 4.0 and 7.8 GPa."]}, "run_times": {"this_calculation": ["The learned potential PET-OMat, finite-difference Hessian to precondition DFT's relaxation, 2 runs (2 atoms): 1 s each on 4 vCPUs (AMD EPYC).", "VASP, vdW-DF3-opt2 relaxation in a fixed cell for the elastic constants, 2 runs (2 atoms, 6×6×6 k-mesh, 1 step): 16 to 20 s each on 16 vCPUs.", "Together these used 9.7 vCPU-minutes."]}}